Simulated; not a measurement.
{"material": "ZrGa on CdSe(0001)", "family": "metallic compounds on III–V and II–VI semiconductors", "design": {"semiconductor": "CdSe", "face": "(0001)", "contact": "ZrGa"}, "name": "ZrGa on CdSe(0001)", "semiconductor": "CdSe", "semiconductor_face": "(0001)", "contact": "ZrGa", "contact_structure": "relaxed from COD 1522708", "contact_space_group": "I4_1/amd", "spin": "none, so any magnetic order is left out", "terminating_element": null, "segregated_element": null, "method": "Periodic cells of alternating semiconductor and contact, each with two interfaces and its own orientation of the contact, which takes the strain. The learned potential PET-MAD chose each cell's endings and arrangement. Our DFT code then relaxed all but the semiconductor's middle in r²SCAN (PAW, 480 eV). A barrier joins r²SCAN's Fermi level to the bulk's HSE06 band edges through the electrostatic potential in that middle, with spin–orbit coupling in the valence edge. It is the named face's, and the interface energy is the mean of that face's and the opposite one's. The interface energy is against the bulk semiconductor and the strained contact, whose strain energy is the learned potential's, at the chemical potentials given, which are in the middle of any range that is left free, and against the pure element for any added atoms. That with no reservoir has each cell at the potentials that favour it least, of those that the two crystals allow. A relaxation has settled once its forces are under 0.12 eV/Å and the next step promises under 0.03 eV, or once they are under 0.35 eV/Å and two steps have gained under 0.03 eV.", "check_against_measurements": {"summary": "This method failed its comparison with measurements on such contacts. Against 47 published barriers of cleanly laid contacts on III–V crystals, nearly all pure metals and two on an antimony-covered face, it was 0.30 eV off (root mean square), and 0.19 eV too low on average. The difference between two contacts on one crystal was 0.22 eV off, which is worse than the 0.17 eV of predicting none, though the difference between two semiconductors under one metal did beat that. These compounds, the ordered alloys and interface energies are unchecked. So these values are this method's, and aren't known to be a real contact's.", "properties": {}}, "notes": ["on this polar face the barrier is rough, as the potential's slope in the semiconductor's middle is followed in a straight line to the face", "every interface is clean and at 0 K; the search lets the outer 3 to 4 Å of each crystal mix, which for a reactive metal can take up most or all of the contact, as that may be only 11 Å thick", "the search is short and can miss the lowest arrangement, and the barriers have no image lowering or band bending", "the k-mesh is shifted to leave out the zone's centre, so states at a band's very edge aren't sampled; a negative barrier means that the Fermi level lies in the band, and its size is rough", "VASP supplied the band edges' small steps from the k-mesh to the true extrema, and the spin–orbit shift", "the search could add or remove outer atoms, so the element that meets the contact needn't be the one that usually ends this face", "the comparison with measurements above has no II–VI crystal; in a separate one, electron barriers on ZnS, ZnTe and CdTe were nearly 0.4 eV too low"], "caution": "Some of these results are doubtful; see the notes after them.", "electron_barrier_eV": -0.5, "hole_barrier_eV": 1.92, "hse06_band_gap_eV": 1.41, "interface_energy_J_per_m2": -0.95, "interface_energy_with_no_reservoir_J_per_m2": 0.43, "values_are": "means over the cells", "cells_without_a_result": 0, "barrier_standard_error_eV": 0.21, "barrier_standard_error_is": "from these cells' scatter", "chemical_potentials_against_the_elements_eV": {"Cd": -0.76, "Se": -0.76, "Zr": -0.73, "Ga": -0.73}, "cells": [{"contact_face": "(001)", "contact_strains_percent": [-1.8, -2.8], "area_angstrom2": 114.5, "formula": "Cd49Ga48Se58Zr64", "electron_barrier_eV": -0.3, "hole_barrier_eV": 1.71, "interface_energy_J_per_m2": -0.85, "rough_electron_barrier_at_the_opposite_face_eV": 0.0, "depth_of_the_deepest_atom_whose_bonding_differs_from_the_bulks_angstrom": 4.0, "k_mesh": [4, 2, 1], "largest_force_eV_per_angstrom": 0.062, "relaxation_settled": true, "thickest_mixed_layer_angstrom": 0.0, "contact_atoms": 112, "contact_atoms_over_3.6_angstrom_from_the_semiconductors": 80, "structure_from_the_learned_potential": {"lattice_angstrom": [[0.0, 7.528, 0.0], [-15.211, -3.764, 0.0], [3.423, 2.456, 45.161]], "species": ["Ga", "Ga", "Ga", "Ga", "Ga", "Ga", "Ga", "Ga", "Zr", "Zr", "Zr", "Zr", "Zr", "Zr", "Zr", "Zr", "Zr", "Zr", "Zr", "Zr", "Zr", "Zr", "Zr", "Zr", "Se", "Se", "Se", "Se", "Se", "Se", "Se", "Se", "Cd", "Cd", "Cd", "Cd", "Cd", "Cd", "Cd", "Se", "Se", "Se", "Se", "Se", "Se", "Se", "Cd", "Cd", "Cd", "Cd", "Cd", "Cd", "Cd", "Se", "Se", "Se", "Se", "Se", "Se", "Se", "Cd", "Cd", "Cd", "Cd", "Cd", "Cd", "Cd", "Se", "Se", "Se", "Se", "Se", "Se", "Se", "Cd", "Cd", "Cd", "Cd", "Cd", "Cd", "Cd", "Se", "Se", "Se", "Se", "Se", "Se", "Se", "Cd", "Cd", "Cd", "Cd", "Cd", "Cd", "Cd", "Se", "Se", "Se", "Se", "Se", "Se", "Se", "Cd", "Cd", "Cd", "Cd", "Cd", "Cd", "Cd", "Se", "Se", "Se", "Se", "Se", "Se", "Se", "Cd", "Cd", "Cd", "Cd", "Cd", "Cd", "Cd", "Se", "Se", "Se", "Se", "Se", "Se", "Se", "Se", "Zr", "Zr", "Zr", "Zr", "Zr", "Zr", "Zr", "Zr", "Zr", "Zr", "Zr", "Zr", "Zr", "Zr", "Zr", "Zr", "Ga", "Ga", "Ga", "Ga", "Ga", "Ga", "Ga", "Ga", "Ga", "Ga", "Ga", "Ga", "Ga", "Ga", "Ga", "Ga", "Zr", "Zr", "Zr", "Zr", "Zr", "Zr", "Zr", "Zr", "Zr", "Zr", "Zr", "Zr", "Zr", "Zr", "Zr", "Zr", "Ga", "Ga", "Ga", "Ga", "Ga", "Ga", "Ga", "Ga", "Ga", "Ga", "Ga", "Ga", "Ga", "Ga", "Ga", "Ga", "Zr", "Zr", "Zr", "Zr", "Zr", "Zr", "Zr", "Zr", "Zr", "Zr", "Zr", "Zr", "Zr", "Zr", "Zr", "Zr", "Ga", "Ga", "Ga", "Ga", "Ga", "Ga", "Ga", "Ga"], "cartesian_positions_angstrom": [[-4.341, 4.205, -17.696], [-4.341, 0.442, -17.657], [-8.139, 0.442, -17.643], [-0.54, 4.205, -17.643], [-11.946, 0.441, -17.637], [-8.142, 4.205, -17.643], [-0.543, 0.442, -17.643], [-11.947, 4.205, -17.636], [-10.041, -1.441, -16.953], [-13.852, -1.442, -16.955], [-6.237, -1.444, -16.955], [-13.853, 2.323, -16.952], [-2.447, 6.084, -16.956], [-10.042, 2.322, -16.953], [-6.237, 2.325, -16.95], [-2.446, 2.325, -16.951], [-4.343, 4.195, -14.982], [-4.341, 0.443, -14.863], [-11.944, 0.438, -14.847], [-0.546, 4.2, -14.853], [-11.948, 4.201, -14.847], [-8.106, 0.441, -14.851], [-8.135, 4.199, -14.851], [-0.574, 0.44, -14.852], [-10.031, -1.439, -14.197], [-13.861, -1.451, -14.2], [-13.864, 2.324, -14.195], [-10.033, 2.312, -14.197], [-6.202, -1.473, -14.174], [-2.481, 6.055, -14.174], [-2.48, 2.348, -14.164], [-6.203, 2.347, -14.161], [-8.28, 0.32, -11.88], [-4.345, 0.33, -11.891], [-0.409, 0.324, -11.878], [-12.237, 0.315, -11.865], [-11.66, 4.083, -11.863], [-0.893, 4.093, -11.827], [-7.796, 4.098, -11.82], [-6.526, 3.746, -9.424], [-2.162, 3.749, -9.425], [-10.842, 3.742, -9.331], [-15.19, -3.786, -9.275], [-13.057, -0.021, -9.33], [-8.709, -0.023, -9.276], [-4.345, -0.025, -9.262], [-15.266, -1.267, -8.387], [-10.907, -1.288, -8.39], [-12.992, 2.478, -8.39], [-6.536, -1.317, -8.4], [-8.632, 2.495, -8.387], [-2.153, 6.213, -8.4], [-4.342, 2.508, -8.422], [-15.211, -1.255, -5.757], [-10.865, -1.255, -5.757], [-13.038, 2.509, -5.757], [-6.519, -1.255, -5.757], [-8.692, 2.509, -5.757], [-2.173, 6.273, -5.757], [-4.346, 2.509, -5.757], [-13.038, 0.0, -4.877], [-8.692, 0.0, -4.877], [-10.865, 3.764, -4.877], [-4.346, 0.0, -4.877], [-6.519, 3.764, -4.877], [0.0, 0.0, -4.877], [-2.173, 3.764, -4.877], [-13.038, 0.0, -2.212], [-8.692, 0.0, -2.212], [-10.865, 3.764, -2.212], [-4.346, 0.0, -2.212], [-6.519, 3.764, -2.212], [0.0, 0.0, -2.212], [-2.173, 3.764, -2.212], [-15.211, -1.255, -1.332], [-10.865, -1.255, -1.332], [-13.038, 2.509, -1.332], [-6.519, -1.255, -1.332], [-8.692, 2.509, -1.332], [-2.173, 6.273, -1.332], [-4.346, 2.509, -1.332], [-15.211, -1.255, 1.332], [-10.865, -1.255, 1.332], [-13.038, 2.509, 1.332], [-6.519, -1.255, 1.332], [-8.692, 2.509, 1.332], [-2.173, 6.273, 1.332], [-4.346, 2.509, 1.332], [-13.038, 0.0, 2.212], [-8.692, 0.0, 2.212], [-10.865, 3.764, 2.212], [-4.346, 0.0, 2.212], [-6.519, 3.764, 2.212], [0.0, 0.0, 2.212], [-2.173, 3.764, 2.212], [-13.038, 0.0, 4.877], [-8.692, 0.0, 4.877], [-10.865, 3.764, 4.877], [-4.346, 0.0, 4.877], [-6.519, 3.764, 4.877], [0.0, 0.0, 4.877], [-2.173, 3.764, 4.877], [-15.211, -1.255, 5.757], [-10.865, -1.255, 5.757], [-13.038, 2.509, 5.757], [-6.519, -1.255, 5.757], [-8.692, 2.509, 5.757], [-2.173, 6.273, 5.757], [-4.346, 2.509, 5.757], [-15.195, -1.182, 8.466], [-10.842, -1.39, 8.512], [-13.047, 2.589, 8.45], [-6.528, -1.417, 8.512], [-8.676, 2.52, 8.369], [-2.216, 6.217, 8.492], [-4.342, 2.549, 8.404], [-8.671, 0.002, 8.97], [-4.422, 0.028, 9.02], [-12.943, 0.053, 9.079], [-15.275, 3.806, 9.128], [-2.215, 3.679, 9.472], [-10.783, 3.556, 9.631], [-6.54, 3.526, 9.655], [-12.366, 4.796, 11.93], [-4.694, 4.797, 11.912], [-8.539, 4.803, 11.918], [-0.898, 4.785, 11.903], [-0.914, 1.0, 11.879], [-12.345, 0.997, 11.894], [-4.711, 0.999, 11.883], [-8.532, 0.999, 11.884], [-2.813, 2.892, 12.712], [-14.245, -0.873, 12.76], [-14.223, 2.893, 12.754], [-10.436, 2.899, 12.694], [-6.621, 2.9, 12.688], [-2.806, 6.658, 12.753], [-10.439, -0.871, 12.75], [-6.62, -0.872, 12.739], [-12.332, 4.77, 14.737], [-4.715, 4.773, 14.724], [-8.524, 4.776, 14.727], [-0.915, 4.766, 14.725], [-0.914, 0.999, 14.721], [-12.334, 0.998, 14.729], [-8.525, 0.994, 14.722], [-4.714, 0.996, 14.72], [-10.422, 2.887, 15.454], [-14.225, 2.886, 15.488], [-2.818, 2.886, 15.463], [-14.232, -0.878, 15.491], [-6.62, 2.888, 15.448], [-2.814, 6.651, 15.484], [-10.427, -0.876, 15.482], [-6.618, -0.876, 15.475], [-2.819, 1.007, 17.09], [-6.621, 1.009, 17.085], [-10.423, 1.009, 17.09], [-14.228, 1.004, 17.101], [-2.819, 4.765, 17.092], [-6.621, 4.765, 17.088], [-10.423, 4.764, 17.093], [-14.229, -2.76, 17.101], [-0.92, 2.886, 17.825], [-4.722, 2.886, 17.818], [-8.521, 2.886, 17.819], [-12.323, 2.886, 17.824], [-0.92, 6.65, 17.825], [-4.721, 6.651, 17.82], [-8.521, -0.877, 17.819], [-12.323, -0.877, 17.825], [-2.821, 1.006, 19.919], [-6.623, 1.006, 19.918], [-10.424, 1.006, 19.92], [-14.227, 1.006, 19.923], [-2.821, 4.77, 19.92], [-6.623, 4.77, 19.92], [-10.424, 4.77, 19.922], [-14.228, -2.758, 19.923], [-0.918, 2.888, 20.67], [-4.722, 2.888, 20.668], [-8.524, 2.888, 20.67], [-12.325, 2.888, 20.671], [-0.919, 6.652, 20.669], [-4.722, 6.652, 20.669], [-8.524, -0.875, 20.67], [-12.325, -0.876, 20.672], [-2.821, 2.889, 22.294], [-6.622, 2.889, 22.296], [-10.424, 2.889, 22.298], [-14.227, 2.889, 22.295], [-2.82, 6.653, 22.293], [-6.622, -0.874, 22.297], [-10.424, -0.874, 22.298], [-14.227, -0.874, 22.296], [-0.918, 1.008, 23.039], [-4.722, 1.008, 23.045], [-8.523, 1.008, 23.048], [-12.325, 1.008, 23.046], [-0.918, 4.772, 23.04], [-4.722, 4.772, 23.045], [-8.523, 4.772, 23.048], [-12.325, 4.772, 23.046], [-14.222, -0.869, 25.142], [-2.822, 2.895, 25.14], [-6.62, 2.895, 25.148], [-10.421, 2.895, 25.149], [-14.223, 2.895, 25.141], [-2.82, 6.658, 25.14], [-6.621, -0.869, 25.148], [-10.422, -0.869, 25.149], [-0.915, 4.772, 25.86], [-4.717, 4.779, 25.876], [-8.52, 4.778, 25.879], [-12.324, 4.778, 25.876], [-0.915, 1.021, 25.859], [-4.717, 1.014, 25.876], [-8.52, 1.014, 25.879], [-12.324, 1.015, 25.876]]}, "structure_relaxed_in_r2scan": {"lattice_angstrom": [[0.0, 7.528, 0.0], [-15.211, -3.764, 0.0], [3.427, 2.461, 45.193]], "species": ["Ga", "Ga", "Ga", "Ga", "Ga", "Ga", "Ga", "Ga", "Zr", "Zr", "Zr", "Zr", "Zr", "Zr", "Zr", "Zr", "Zr", "Zr", "Zr", "Zr", "Zr", "Zr", "Zr", "Zr", "Se", "Se", "Se", "Se", "Se", "Se", "Se", "Se", "Cd", "Cd", "Cd", "Cd", "Cd", "Cd", "Cd", "Se", "Se", "Se", "Se", "Se", "Se", "Se", "Cd", "Cd", "Cd", "Cd", "Cd", "Cd", "Cd", "Se", "Se", "Se", "Se", "Se", "Se", "Se", "Cd", "Cd", "Cd", "Cd", "Cd", "Cd", "Cd", "Se", "Se", "Se", "Se", "Se", "Se", "Se", "Cd", "Cd", "Cd", "Cd", "Cd", "Cd", "Cd", "Se", "Se", "Se", "Se", "Se", "Se", "Se", "Cd", "Cd", "Cd", "Cd", "Cd", "Cd", "Cd", "Se", "Se", "Se", "Se", "Se", "Se", "Se", "Cd", "Cd", "Cd", "Cd", "Cd", "Cd", "Cd", "Se", "Se", "Se", "Se", "Se", "Se", "Se", "Cd", "Cd", "Cd", "Cd", "Cd", "Cd", "Cd", "Se", "Se", "Se", "Se", "Se", "Se", "Se", "Se", "Zr", "Zr", "Zr", "Zr", "Zr", "Zr", "Zr", "Zr", "Zr", "Zr", "Zr", "Zr", "Zr", "Zr", "Zr", "Zr", "Ga", "Ga", "Ga", "Ga", "Ga", "Ga", "Ga", "Ga", "Ga", "Ga", "Ga", "Ga", "Ga", "Ga", "Ga", "Ga", "Zr", "Zr", "Zr", "Zr", "Zr", "Zr", "Zr", "Zr", "Zr", "Zr", "Zr", "Zr", "Zr", "Zr", "Zr", "Zr", "Ga", "Ga", "Ga", "Ga", "Ga", "Ga", "Ga", "Ga", "Ga", "Ga", "Ga", "Ga", "Ga", "Ga", "Ga", "Ga", "Zr", "Zr", "Zr", "Zr", "Zr", "Zr", "Zr", "Zr", "Zr", "Zr", "Zr", "Zr", "Zr", "Zr", "Zr", "Zr", "Ga", "Ga", "Ga", "Ga", "Ga", "Ga", "Ga", "Ga"], "cartesian_positions_angstrom": [[-4.342, 4.202, -17.757], [-4.342, 0.439, -17.701], [-8.14, 0.439, -17.699], [-0.54, 4.202, -17.695], [-11.946, 0.439, -17.696], [-8.143, 4.202, -17.698], [-0.544, 0.439, -17.696], [-11.947, 4.203, -17.696], [-10.043, -1.442, -17.001], [-13.851, -1.443, -17.001], [-6.237, -1.449, -17.001], [-13.852, 2.321, -17.001], [-2.447, 6.078, -17.0], [-10.042, 2.321, -17.0], [-6.237, 2.327, -16.999], [-2.447, 2.327, -16.999], [-4.342, 4.197, -15.026], [-4.342, 0.441, -14.885], [-11.94, 0.439, -14.889], [-0.538, 4.201, -14.887], [-11.955, 4.202, -14.888], [-8.115, 0.44, -14.883], [-8.146, 4.2, -14.888], [-0.568, 0.441, -14.882], [-10.036, -1.442, -14.215], [-13.857, -1.45, -14.212], [-13.859, 2.322, -14.213], [-10.037, 2.314, -14.212], [-6.215, -1.472, -14.191], [-2.469, 6.056, -14.191], [-2.468, 2.343, -14.186], [-6.216, 2.342, -14.186], [-8.269, 0.328, -11.896], [-4.344, 0.344, -11.905], [-0.417, 0.329, -11.895], [-12.198, 0.329, -11.883], [-11.698, 4.094, -11.884], [-0.788, 4.097, -11.822], [-7.897, 4.098, -11.823], [-6.516, 3.75, -9.424], [-2.174, 3.75, -9.424], [-10.83, 3.739, -9.324], [-15.188, -3.787, -9.262], [-13.071, -0.025, -9.325], [-8.714, -0.024, -9.263], [-4.345, -0.029, -9.253], [-15.282, -1.265, -8.403], [-10.916, -1.289, -8.408], [-12.986, 2.475, -8.408], [-6.538, -1.318, -8.416], [-8.62, 2.499, -8.403], [-2.152, 6.21, -8.417], [-4.345, 2.508, -8.436], [-15.211, -1.255, -5.757], [-10.865, -1.255, -5.757], [-13.038, 2.509, -5.757], [-6.519, -1.255, -5.757], [-8.692, 2.509, -5.757], [-2.173, 6.273, -5.757], [-4.346, 2.509, -5.757], [-13.038, 0.0, -4.877], [-8.692, 0.0, -4.877], [-10.865, 3.764, -4.877], [-4.346, 0.0, -4.877], [-6.519, 3.764, -4.877], [0.0, 0.0, -4.877], [-2.173, 3.764, -4.877], [-13.038, 0.0, -2.212], [-8.692, 0.0, -2.212], [-10.865, 3.764, -2.212], [-4.346, 0.0, -2.212], [-6.519, 3.764, -2.212], [0.0, 0.0, -2.212], [-2.173, 3.764, -2.212], [-15.211, -1.255, -1.332], [-10.865, -1.255, -1.332], [-13.038, 2.509, -1.332], [-6.519, -1.255, -1.332], [-8.692, 2.509, -1.332], [-2.173, 6.273, -1.332], [-4.346, 2.509, -1.332], [-15.211, -1.255, 1.332], [-10.865, -1.255, 1.332], [-13.038, 2.509, 1.332], [-6.519, -1.255, 1.332], [-8.692, 2.509, 1.332], [-2.173, 6.273, 1.332], [-4.346, 2.509, 1.332], [-13.038, 0.0, 2.212], [-8.692, 0.0, 2.212], [-10.865, 3.764, 2.212], [-4.346, 0.0, 2.212], [-6.519, 3.764, 2.212], [0.0, 0.0, 2.212], [-2.173, 3.764, 2.212], [-13.038, 0.0, 4.877], [-8.692, 0.0, 4.877], [-10.865, 3.764, 4.877], [-4.346, 0.0, 4.877], [-6.519, 3.764, 4.877], [0.0, 0.0, 4.877], [-2.173, 3.764, 4.877], [-15.211, -1.255, 5.757], [-10.865, -1.255, 5.757], [-13.038, 2.509, 5.757], [-6.519, -1.255, 5.757], [-8.692, 2.509, 5.757], [-2.173, 6.273, 5.757], [-4.346, 2.509, 5.757], [-15.24, -1.159, 8.445], [-10.847, -1.453, 8.493], [-13.059, 2.6, 8.43], [-6.543, -1.509, 8.488], [-8.684, 2.478, 8.313], [-2.245, 6.106, 8.494], [-4.418, 2.497, 8.322], [-8.666, -0.041, 8.818], [-4.439, -0.021, 8.84], [-12.931, 0.038, 8.892], [-15.352, 3.805, 8.912], [-2.357, 3.461, 9.713], [-10.742, 3.395, 9.748], [-6.566, 3.338, 9.743], [-12.355, 4.841, 11.967], [-4.682, 4.836, 11.942], [-8.528, 4.838, 11.945], [-0.861, 4.842, 11.97], [-0.88, 1.02, 11.894], [-12.341, 1.021, 11.898], [-4.692, 1.024, 11.881], [-8.524, 1.025, 11.886], [-2.799, 2.923, 12.708], [-14.239, -0.844, 12.811], [-14.193, 2.922, 12.812], [-10.423, 2.928, 12.709], [-6.611, 2.932, 12.7], [-2.784, 6.686, 12.792], [-10.434, -0.84, 12.788], [-6.606, -0.84, 12.776], [-12.332, 4.801, 14.789], [-4.705, 4.811, 14.773], [-8.521, 4.81, 14.775], [-0.895, 4.801, 14.787], [-0.897, 1.024, 14.766], [-12.329, 1.023, 14.769], [-8.521, 1.013, 14.756], [-4.706, 1.012, 14.754], [-10.42, 2.911, 15.496], [-14.215, 2.91, 15.551], [-2.808, 2.911, 15.492], [-14.226, -0.853, 15.552], [-6.612, 2.91, 15.485], [-2.8, 6.676, 15.535], [-10.426, -0.852, 15.534], [-6.614, -0.851, 15.522], [-2.811, 1.033, 17.127], [-6.615, 1.033, 17.12], [-10.418, 1.033, 17.129], [-14.219, 1.027, 17.15], [-2.812, 4.787, 17.132], [-6.615, 4.786, 17.124], [-10.418, 4.786, 17.133], [-14.223, -2.737, 17.15], [-0.912, 2.908, 17.865], [-4.714, 2.909, 17.847], [-8.515, 2.909, 17.851], [-12.319, 2.909, 17.866], [-0.915, 6.673, 17.867], [-4.715, 6.673, 17.849], [-8.515, -0.854, 17.851], [-12.315, -0.855, 17.865], [-2.816, 1.024, 19.955], [-6.618, 1.022, 19.951], [-10.42, 1.022, 19.958], [-14.222, 1.021, 19.972], [-2.813, 4.784, 19.96], [-6.618, 4.785, 19.956], [-10.42, 4.783, 19.962], [-14.222, -2.744, 19.971], [-0.913, 2.902, 20.69], [-4.719, 2.903, 20.68], [-8.518, 2.902, 20.683], [-12.32, 2.902, 20.694], [-0.915, 6.667, 20.69], [-4.717, 6.667, 20.682], [-8.519, -0.861, 20.684], [-12.319, -0.861, 20.692], [-2.819, 2.901, 22.299], [-6.618, 2.902, 22.3], [-10.418, 2.9, 22.306], [-14.223, 2.901, 22.306], [-2.818, 6.666, 22.299], [-6.618, -0.862, 22.298], [-10.418, -0.862, 22.304], [-14.223, -0.863, 22.305], [-0.916, 1.021, 23.022], [-4.719, 1.019, 23.027], [-8.517, 1.019, 23.029], [-12.32, 1.018, 23.03], [-0.916, 4.782, 23.022], [-4.719, 4.784, 23.026], [-8.519, 4.784, 23.028], [-12.319, 4.783, 23.029], [-14.219, -0.866, 25.131], [-2.823, 2.899, 25.129], [-6.618, 2.9, 25.139], [-10.42, 2.9, 25.142], [-14.225, 2.9, 25.136], [-2.815, 6.664, 25.133], [-6.618, -0.865, 25.136], [-10.422, -0.865, 25.142], [-0.915, 4.769, 25.845], [-4.716, 4.782, 25.857], [-8.519, 4.782, 25.858], [-12.324, 4.78, 25.86], [-0.915, 1.029, 25.845], [-4.716, 1.017, 25.858], [-8.519, 1.017, 25.858], [-12.325, 1.018, 25.86]]}}, {"contact_face": "(001)", "contact_strains_percent": [-2.8, -6.5], "area_angstrom2": 81.8, "formula": "Cd34Ga36Se42Zr48", "electron_barrier_eV": -0.71, "hole_barrier_eV": 2.12, "interface_energy_J_per_m2": -1.05, "rough_electron_barrier_at_the_opposite_face_eV": 0.43, "k_mesh": [4, 4, 1], "largest_force_eV_per_angstrom": 0.075, "relaxation_settled": true, "thickest_mixed_layer_angstrom": 0.0, "contact_atoms": 84, "contact_atoms_over_3.6_angstrom_from_the_semiconductors": 60, "structure_from_the_learned_potential": {"lattice_angstrom": [[0.0, 7.528, 0.0], [-10.865, -3.764, 0.0], [3.558, 0.33, 45.258]], "species": ["Ga", "Ga", "Ga", "Ga", "Ga", "Ga", "Zr", "Zr", "Zr", "Zr", "Zr", "Zr", "Zr", "Zr", "Zr", "Zr", "Zr", "Zr", "Se", "Se", "Se", "Se", "Se", "Se", "Cd", "Cd", "Cd", "Cd", "Se", "Se", "Se", "Se", "Se", "Cd", "Cd", "Cd", "Cd", "Cd", "Se", "Se", "Se", "Se", "Se", "Cd", "Cd", "Cd", "Cd", "Cd", "Se", "Se", "Se", "Se", "Se", "Cd", "Cd", "Cd", "Cd", "Cd", "Se", "Se", "Se", "Se", "Se", "Cd", "Cd", "Cd", "Cd", "Cd", "Se", "Se", "Se", "Se", "Se", "Cd", "Cd", "Cd", "Cd", "Cd", "Se", "Se", "Se", "Se", "Se", "Cd", "Cd", "Cd", "Cd", "Cd", "Se", "Se", "Se", "Se", "Se", "Se", "Zr", "Zr", "Zr", "Zr", "Zr", "Zr", "Zr", "Zr", "Zr", "Zr", "Zr", "Zr", "Ga", "Ga", "Ga", "Ga", "Ga", "Ga", "Ga", "Ga", "Ga", "Ga", "Ga", "Ga", "Zr", "Zr", "Zr", "Zr", "Zr", "Zr", "Zr", "Zr", "Zr", "Zr", "Zr", "Zr", "Ga", "Ga", "Ga", "Ga", "Ga", "Ga", "Ga", "Ga", "Ga", "Ga", "Ga", "Ga", "Zr", "Zr", "Zr", "Zr", "Zr", "Zr", "Zr", "Zr", "Zr", "Zr", "Zr", "Zr", "Ga", "Ga", "Ga", "Ga", "Ga", "Ga"], "cartesian_positions_angstrom": [[-2.906, 0.498, -17.513], [-10.153, 0.498, -17.512], [-10.151, -3.265, -17.491], [-2.907, 4.262, -17.491], [-6.529, 4.263, -17.481], [-6.529, 0.498, -17.474], [-8.342, 2.379, -16.726], [-4.718, 2.379, -16.726], [-4.717, -1.382, -16.723], [-8.343, -1.383, -16.721], [-1.097, 6.144, -16.725], [-1.098, 2.381, -16.723], [-10.165, 0.493, -14.768], [-2.894, 0.494, -14.769], [-10.142, -3.261, -14.685], [-2.914, 4.265, -14.685], [-6.528, 4.269, -14.668], [-6.528, 0.494, -14.662], [-8.366, 2.351, -13.901], [-4.692, 2.35, -13.9], [-8.367, -1.357, -13.896], [-4.69, -1.357, -13.897], [-1.094, 6.143, -13.88], [-1.098, 2.378, -13.876], [-6.529, 4.127, -11.705], [-10.297, -3.379, -11.709], [-2.764, 4.151, -11.704], [-6.529, 0.381, -11.547], [-8.633, -0.018, -9.569], [-4.422, -0.02, -9.565], [-2.157, 3.735, -9.198], [-10.89, -3.794, -9.2], [-6.524, 3.744, -9.128], [-10.717, -1.235, -8.414], [-6.528, -1.185, -8.373], [-8.717, 2.364, -8.404], [-2.331, 6.294, -8.413], [-4.329, 2.363, -8.404], [-10.865, -1.255, -5.757], [-6.519, -1.255, -5.757], [-8.692, 2.509, -5.757], [-2.173, 6.273, -5.757], [-4.346, 2.509, -5.757], [-8.692, 0.0, -4.877], [-4.346, 0.0, -4.877], [-6.519, 3.764, -4.877], [0.0, 0.0, -4.877], [-2.173, 3.764, -4.877], [-8.692, 0.0, -2.212], [-4.346, 0.0, -2.212], [-6.519, 3.764, -2.212], [0.0, 0.0, -2.212], [-2.173, 3.764, -2.212], [-10.865, -1.255, -1.332], [-6.519, -1.255, -1.332], [-8.692, 2.509, -1.332], [-2.173, 6.273, -1.332], [-4.346, 2.509, -1.332], [-10.865, -1.255, 1.332], [-6.519, -1.255, 1.332], [-8.692, 2.509, 1.332], [-2.173, 6.273, 1.332], [-4.346, 2.509, 1.332], [-8.692, 0.0, 2.212], [-4.346, 0.0, 2.212], [-6.519, 3.764, 2.212], [0.0, 0.0, 2.212], [-2.173, 3.764, 2.212], [-8.692, 0.0, 4.877], [-4.346, 0.0, 4.877], [-6.519, 3.764, 4.877], [0.0, 0.0, 4.877], [-2.173, 3.764, 4.877], [-10.865, -1.255, 5.757], [-6.519, -1.255, 5.757], [-8.692, 2.509, 5.757], [-2.173, 6.273, 5.757], [-4.346, 2.509, 5.757], [-10.846, -1.255, 8.47], [-6.528, -1.404, 8.509], [-8.71, 2.545, 8.433], [-2.209, 6.281, 8.466], [-4.349, 2.548, 8.441], [-8.633, 0.019, 9.097], [-4.424, 0.023, 9.106], [-2.165, 3.76, 9.24], [-10.888, -3.774, 9.267], [-6.537, 3.566, 9.661], [-1.163, 0.818, 11.885], [-4.762, 4.604, 11.93], [-8.422, 4.602, 11.92], [-1.161, 4.581, 11.894], [-4.782, 0.813, 11.904], [-8.407, 0.813, 11.905], [-2.975, 2.698, 12.828], [-2.962, 6.47, 12.84], [-10.212, 2.7, 12.824], [-6.593, 2.71, 12.788], [-10.224, -1.062, 12.839], [-6.594, -1.064, 12.84], [-1.161, 0.813, 14.767], [-4.781, 4.58, 14.779], [-8.407, 4.58, 14.776], [-1.162, 4.576, 14.772], [-4.782, 0.811, 14.777], [-8.408, 0.811, 14.778], [-2.972, 2.695, 15.584], [-2.969, 6.461, 15.59], [-10.215, 2.696, 15.583], [-6.594, 2.697, 15.567], [-10.218, -1.068, 15.59], [-6.594, -1.067, 15.588], [-4.782, -1.065, 17.201], [-8.405, -1.066, 17.2], [-1.162, 2.698, 17.203], [-4.786, 2.698, 17.197], [-8.401, 2.698, 17.196], [-1.159, 6.462, 17.202], [-2.973, 4.58, 17.989], [-6.594, 4.58, 17.99], [-10.214, -2.948, 17.99], [-2.973, 0.817, 17.99], [-6.594, 0.816, 17.989], [-10.214, 0.817, 17.988], [-1.16, 6.466, 20.031], [-4.782, -1.061, 20.03], [-8.403, -1.061, 20.03], [-1.16, 2.702, 20.031], [-4.782, 2.702, 20.03], [-8.403, 2.702, 20.029], [-2.97, 0.822, 20.871], [-6.591, 0.822, 20.87], [-10.213, 0.822, 20.87], [-2.97, 4.586, 20.87], [-6.591, 4.586, 20.87], [-10.213, -2.942, 20.87], [-2.972, 6.468, 22.465], [-6.593, -1.06, 22.464], [-10.216, -1.06, 22.464], [-2.972, 2.704, 22.465], [-6.593, 2.704, 22.464], [-10.216, 2.704, 22.464], [-1.162, 0.822, 23.305], [-4.783, 0.822, 23.306], [-8.405, 0.822, 23.303], [-1.162, 4.586, 23.306], [-4.783, 4.586, 23.306], [-8.405, 4.586, 23.303], [-2.973, 6.468, 25.345], [-6.592, -1.055, 25.344], [-10.219, -1.06, 25.344], [-2.973, 2.709, 25.346], [-6.591, 2.704, 25.345], [-10.218, 2.708, 25.344], [-1.169, 0.824, 26.138], [-4.774, 0.824, 26.139], [-8.41, 0.824, 26.13], [-1.162, 4.589, 26.141], [-4.782, 4.589, 26.142], [-8.399, 4.589, 26.13]]}, "structure_relaxed_in_r2scan": {"lattice_angstrom": [[0.0, 7.528, 0.0], [-10.865, -3.764, 0.0], [3.557, 0.326, 45.28]], "species": ["Ga", "Ga", "Ga", "Ga", "Ga", "Ga", "Zr", "Zr", "Zr", "Zr", "Zr", "Zr", "Zr", "Zr", "Zr", "Zr", "Zr", "Zr", "Se", "Se", "Se", "Se", "Se", "Se", "Cd", "Cd", "Cd", "Cd", "Se", "Se", "Se", "Se", "Se", "Cd", "Cd", "Cd", "Cd", "Cd", "Se", "Se", "Se", "Se", "Se", "Cd", "Cd", "Cd", "Cd", "Cd", "Se", "Se", "Se", "Se", "Se", "Cd", "Cd", "Cd", "Cd", "Cd", "Se", "Se", "Se", "Se", "Se", "Cd", "Cd", "Cd", "Cd", "Cd", "Se", "Se", "Se", "Se", "Se", "Cd", "Cd", "Cd", "Cd", "Cd", "Se", "Se", "Se", "Se", "Se", "Cd", "Cd", "Cd", "Cd", "Cd", "Se", "Se", "Se", "Se", "Se", "Se", "Zr", "Zr", "Zr", "Zr", "Zr", "Zr", "Zr", "Zr", "Zr", "Zr", "Zr", "Zr", "Ga", "Ga", "Ga", "Ga", "Ga", "Ga", "Ga", "Ga", "Ga", "Ga", "Ga", "Ga", "Zr", "Zr", "Zr", "Zr", "Zr", "Zr", "Zr", "Zr", "Zr", "Zr", "Zr", "Zr", "Ga", "Ga", "Ga", "Ga", "Ga", "Ga", "Ga", "Ga", "Ga", "Ga", "Ga", "Ga", "Zr", "Zr", "Zr", "Zr", "Zr", "Zr", "Zr", "Zr", "Zr", "Zr", "Zr", "Zr", "Ga", "Ga", "Ga", "Ga", "Ga", "Ga"], "cartesian_positions_angstrom": [[-2.902, 0.497, -17.572], [-10.156, 0.498, -17.571], [-10.151, -3.266, -17.517], [-2.907, 4.261, -17.518], [-6.529, 4.262, -17.517], [-6.529, 0.498, -17.508], [-8.346, 2.374, -16.778], [-4.711, 2.373, -16.777], [-4.711, -1.378, -16.778], [-8.346, -1.377, -16.778], [-1.096, 6.143, -16.775], [-1.096, 2.38, -16.773], [-10.16, 0.495, -14.809], [-2.898, 0.494, -14.81], [-10.142, -3.264, -14.705], [-2.916, 4.264, -14.705], [-6.528, 4.264, -14.685], [-6.529, 0.497, -14.692], [-8.362, 2.354, -13.94], [-4.697, 2.354, -13.941], [-8.36, -1.362, -13.938], [-4.696, -1.362, -13.937], [-1.095, 6.141, -13.918], [-1.097, 2.377, -13.918], [-6.527, 4.144, -11.716], [-10.238, -3.36, -11.715], [-2.818, 4.168, -11.714], [-6.532, 0.411, -11.603], [-8.641, -0.034, -9.526], [-4.405, -0.033, -9.529], [-2.158, 3.731, -9.177], [-10.888, -3.798, -9.176], [-6.523, 3.736, -9.104], [-10.736, -1.24, -8.431], [-6.522, -1.194, -8.398], [-8.72, 2.363, -8.424], [-2.312, 6.289, -8.431], [-4.325, 2.362, -8.424], [-10.865, -1.255, -5.757], [-6.519, -1.255, -5.757], [-8.692, 2.509, -5.757], [-2.173, 6.273, -5.757], [-4.346, 2.509, -5.757], [-8.692, 0.0, -4.877], [-4.346, 0.0, -4.877], [-6.519, 3.764, -4.877], [0.0, 0.0, -4.877], [-2.173, 3.764, -4.877], [-8.692, 0.0, -2.212], [-4.346, 0.0, -2.212], [-6.519, 3.764, -2.212], [0.0, 0.0, -2.212], [-2.173, 3.764, -2.212], [-10.865, -1.255, -1.332], [-6.519, -1.255, -1.332], [-8.692, 2.509, -1.332], [-2.173, 6.273, -1.332], [-4.346, 2.509, -1.332], [-10.865, -1.255, 1.332], [-6.519, -1.255, 1.332], [-8.692, 2.509, 1.332], [-2.173, 6.273, 1.332], [-4.346, 2.509, 1.332], [-8.692, 0.0, 2.212], [-4.346, 0.0, 2.212], [-6.519, 3.764, 2.212], [0.0, 0.0, 2.212], [-2.173, 3.764, 2.212], [-8.692, 0.0, 4.877], [-4.346, 0.0, 4.877], [-6.519, 3.764, 4.877], [0.0, 0.0, 4.877], [-2.173, 3.764, 4.877], [-10.865, -1.255, 5.757], [-6.519, -1.255, 5.757], [-8.692, 2.509, 5.757], [-2.173, 6.273, 5.757], [-4.346, 2.509, 5.757], [-10.827, -1.264, 8.466], [-6.532, -1.463, 8.494], [-8.763, 2.543, 8.371], [-2.232, 6.288, 8.459], [-4.316, 2.556, 8.385], [-8.59, 0.03, 9.026], [-4.479, 0.037, 9.024], [-2.151, 3.757, 9.224], [-10.898, -3.79, 9.295], [-6.554, 3.318, 9.801], [-1.16, 0.83, 11.879], [-4.735, 4.627, 11.947], [-8.442, 4.626, 11.934], [-1.157, 4.591, 11.872], [-4.768, 0.82, 11.866], [-8.412, 0.821, 11.863], [-2.974, 2.707, 12.836], [-2.954, 6.479, 12.862], [-10.208, 2.706, 12.828], [-6.589, 2.723, 12.748], [-10.226, -1.048, 12.859], [-6.591, -1.059, 12.827], [-1.158, 0.825, 14.787], [-4.776, 4.6, 14.807], [-8.41, 4.599, 14.798], [-1.162, 4.588, 14.786], [-4.776, 0.816, 14.78], [-8.408, 0.818, 14.778], [-2.972, 2.704, 15.601], [-2.964, 6.472, 15.616], [-10.214, 2.704, 15.599], [-6.593, 2.707, 15.56], [-10.22, -1.054, 15.615], [-6.594, -1.053, 15.601], [-4.783, -1.055, 17.21], [-8.404, -1.057, 17.211], [-1.163, 2.707, 17.218], [-4.793, 2.704, 17.2], [-8.394, 2.704, 17.199], [-1.157, 6.47, 17.218], [-2.977, 4.585, 18.014], [-6.592, 4.593, 18.013], [-10.21, -2.941, 18.017], [-2.975, 0.828, 18.017], [-6.594, 0.819, 18.02], [-10.212, 0.825, 18.015], [-1.159, 6.47, 20.05], [-4.784, -1.058, 20.047], [-8.401, -1.057, 20.051], [-1.161, 2.706, 20.052], [-4.781, 2.706, 20.04], [-8.404, 2.705, 20.043], [-2.973, 0.823, 20.872], [-6.592, 0.826, 20.869], [-10.215, 0.824, 20.87], [-2.973, 4.588, 20.868], [-6.592, 4.586, 20.87], [-10.214, -2.94, 20.868], [-2.971, 6.468, 22.463], [-6.593, -1.058, 22.462], [-10.215, -1.059, 22.463], [-2.974, 2.707, 22.462], [-6.59, 2.705, 22.463], [-10.217, 2.707, 22.463], [-1.165, 0.825, 23.281], [-4.779, 0.822, 23.283], [-8.405, 0.825, 23.276], [-1.16, 4.586, 23.284], [-4.784, 4.589, 23.287], [-8.402, 4.586, 23.276], [-2.972, 6.462, 25.321], [-6.588, -1.051, 25.323], [-10.22, -1.066, 25.322], [-2.972, 2.713, 25.321], [-6.589, 2.698, 25.325], [-10.219, 2.713, 25.324], [-1.175, 0.823, 26.119], [-4.768, 0.824, 26.12], [-8.417, 0.822, 26.11], [-1.159, 4.588, 26.126], [-4.784, 4.586, 26.128], [-8.391, 4.588, 26.109]]}}], "notes_on_the_results": {"notes": ["in cells 1 and 2 the two interfaces together are rich in the semiconductor's anions, as the search could choose among a face's endings and add atoms; a real contact with fewer to draw on could have another barrier", "at electron barriers under 0.16 eV the Fermi level is inside r²SCAN's own conduction band, whose electrons may hold the barrier up", "a negative interface energy may mean that the two crystals gain by reacting, or may come from where a free chemical potential was put in its range. The barrier is that of the arrangements found, and another search could give a different one", "the search could add or remove atoms at the chemical potentials given, as if from a reservoir, and the interface energy includes what that gained; had the two crystals been their only source, with pure elements left over, the same cells would give 0.43 J/m², or less if those elements reacted in turn", "the calculated gap is 0.2 to 0.4 eV narrower than the measured one"]}, "run_times": ["structure search with the learned potential PET-MAD, 2 runs (160 to 219 atoms): 1,099 to 1,403 s each on 16 vCPUs (AMD EPYC).", "r²SCAN relaxation in our DFT code (219 atoms): 792 s on 60 vCPUs (AMD EPYC).", "r²SCAN single point in our DFT code (219 atoms): 1,391 s on 60 vCPUs (AMD EPYC).", "r²SCAN relaxation in our DFT code (160 atoms): 323 s on 16 vCPUs (AMD EPYC).", "r²SCAN single point in our DFT code (160 atoms): 459 s on 60 vCPUs (AMD EPYC)."]}